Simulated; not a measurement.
{"formula": "Rb2NaInBr6", "space_group": "I4/m", "property": "spin–orbit splittings at the band edges", "method": {"name": "r²SCAN with spin–orbit coupling", "program": "dft", "known_error": "In our tests on 11 semiconductors with no atom heavier than tellurium, r²SCAN's split-off energies were typically 5% under the measured ones (in Carrier and Wei, arXiv:cond-mat/0403409), while its gaps are usually too narrow, and its spin splittings have had only one test against measurement (Sakano et al., arXiv:1205.3005)."}, "notes": ["The bands, and so the gap, were made self-consistent with spin–orbit coupling, with no atom moved.", "The crystal has an inversion, which with time reversal keeps every level twofold, so no band's spins are split.", "The remaining notes are on the crystal's structure and ground state.", "The gap of a halide in r²SCAN+rVV10 is typically 25 to 35% too narrow, by our tests."], "structure": {"cell": {"a": 7.581, "c": 11.276}, "sites": [["Rb", "4d", 0, 0.5, 0.25], ["Na", "2a", 0, 0, 0], ["In", "2b", 0, 0, 0.5], ["Br", "4e", 0, 0, 0.2604], ["Br", "8h", 0.1994, 0.3174, 0]], "relaxed_in": "r²SCAN+rVV10", "starting_structure": "a calculated one from the Open Quantum Materials Database"}, "values": {"r²SCAN_gap_without_the_coupling_eV": 2.89, "r²SCAN_gap_with_the_coupling_eV": 2.79, "valence_top_at": "Γ", "conduction_bottom_at": "Γ", "valence_spin_splitting_meV": 0, "valence_spin_splitting_coefficient_α_eV_Å": 0, "conduction_spin_splitting_meV": 0, "conduction_spin_splitting_coefficient_α_eV_Å": 0}, "ground_state": {"method": "r²SCAN+rVV10", "program": "dft", "energy_above_hull_meV_per_atom": 6, "magnetic_order": "none"}, "notes_on_the_results": {"notes": ["Without the coupling, neither edge is a threefold level that lies clear of the other bands, so no split-off energy is given."]}, "run_times": {"this_property": ["r²SCAN single point, 2 runs (10 atoms): 6 s (3×3×3 k-mesh) and 13 s (5×5×5 k-mesh) on 4 vCPUs (Intel Xeon).", "r²SCAN single point with band energies, 2 runs (10 atoms, 3×3×3 k-mesh): 9 s (bands at 16 k-points) and 18 s (bands at 53 k-points) on 4 vCPUs (Intel Xeon).", "r²SCAN+SOC single point with band energies (10 atoms, 3×3×3 k-mesh, with a search for the band edges over many further k-points): 12 s on 16 vCPUs (Intel Xeon).", "Together these used 6.3 vCPU-minutes."]}}